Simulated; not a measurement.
{"formula": "Ce2SiI2", "space_group": "P-3m1", "property": "band gap", "method": {"name": "HSE06, without phonons or spin–orbit coupling", "program": "dft", "known_error": "We have no test on such magnets, and in our tests on 44 magnetic insulators of 3d metals HSE06 missed the measured gap by 0.7 eV on average."}, "notes": ["Whether the gap is direct is judged in the zone of the magnetic cell, which is twice as large as the crystal's primitive cell and folds its bands.", "Spin–orbit coupling, which is left out, may narrow this gap.", "In our tests on 207 iodides, it took 0.2 eV off the gap in the median, and up to 0.5.", "HSE06 with spin–orbit coupling isn't set up here for magnets.", "The remaining notes are on the crystal's structure and ground state.", "r²SCAN leaves the 4f electron of trivalent Ce at the Fermi level, which can make an insulator a metal. A partly filled 4f shell has several states in r²SCAN, and a calculation can end in one that is up to 0.1 eV per atom above the lowest.", "Without a U, r²SCAN+rVV10 can turn an insulating oxide or halide with moments into a metal.", "r²SCAN+rVV10 can give a metal moments that are too large, or that the real one lacks, and can choose the wrong order."], "caution": "The crystal's structure or ground state is in some doubt; see the notes after the results.", "values": {"band_gap_eV": 0.55, "gap_type": "indirect", "least_direct_gap_eV": 0.62, "band_gap_with_spin_orbit_eV": null}, "structure": {"cell": {"a": 4.389, "c": 10.831}, "sites": [["Ce", "2d", "1/3", "2/3", 0.1525], ["Si", "1a", 0, 0, 0], ["I", "2d", "1/3", "2/3", 0.6579]], "relaxed_in": "r²SCAN+rVV10", "starting_structure": "a calculated one, made by putting other elements into a structure from the Materials Project or the Crystallography Open Database and relaxing it with the learned potential PET-OMat"}, "ground_state": {"method": "r²SCAN+rVV10", "program": "dft", "energy_above_hull_meV_per_atom": 13, "band_gap_eV": 0.0, "band_gap_with_spin_orbit_eV": 0.0, "magnetic_order": "antiferromagnetic", "kind_of_order_is_decided_in_this_method": false}, "notes_on_the_results": {"notes": ["The structure was relaxed as a metal's, since r²SCAN+rVV10 leaves it no gap.", "The remaining notes are on the crystal's structure and ground state.", "The magnetic order is undecided, since the states that were compared may fill their orbitals differently.", "Spin–orbit coupling takes the ground state's density of states at the Fermi level from 0.36 to 0.50 per eV per atom."]}, "run_times": {"this_property": ["HSE06 single point with band energies, 2 runs (10 atoms, 36 k-points, spin-polarised): 4.7 min (bands at 5 k-points) and 6.6 min (bands at 4 k-points) on 16 vCPUs.", "HSE06 single point with band energies (10 atoms, 36 k-points, bands at 4 k-points, spin-polarised): 3.5 min on 32 vCPUs (Intel Xeon).", "PBEsol+U single point, 2 runs (10 atoms, 16 k-points, spin-polarised): 23 to 29 s each on 4 vCPUs (Intel Xeon).", "PBEsol+U search for the lowest filling of the orbitals (10 atoms, 16 k-points, spin-polarised, light settings): 50 s on 4 vCPUs (Intel Xeon).", "Together these used 5.0 vCPU-hours."]}}